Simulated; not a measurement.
{"formula": "Ca3EuBr8", "space_group": "R-3m", "property": "effective masses", "method": {"name": "r²SCAN+rVV10 without spin–orbit coupling or phonons, as the bare bands' conductivity masses, averaged over each edge's carriers at 300 K", "program": "The DFT code and BoltzTraP2 26.3.1", "known_error": "We have no test on magnets or on bands as narrow as its holes', whose masses depend strongly on the functional, and whose real carriers often hop as small polarons."}, "notes": ["A carrier's mass is the harmonic mean over directions.", "The distance to the next band is the least at one k-point, among the states within 0.1 eV of the edge.", "A density-of-states mass is that of one band with both spins which would hold as many carriers.", "Spin–orbit coupling on its heavy atoms can change the masses markedly.", "Spin–orbit coupling splits a degenerate valence top, and can make the holes' density-of-states mass lighter.", "The moments are held in their order, which a real crystal may have lost at 300 K. Another order, even of nearly the same energy, can halve or double a heavy mass.", "Values are capped at 50 mₑ. A heavier mass is only rough, and the interpolation's noise can make it far too light.", "r²SCAN+rVV10 puts europium's filled 4f states too high, so the holes here may be theirs where a real crystal's aren't.", "Coordinates of k are in the reciprocal axes of the conventional cell.", "The remaining notes are on the crystal's structure and ground state.", "r²SCAN can make the volume of a compound of divalent Eu 5% too small.", "r²SCAN puts europium's filled 4f states too high, so the real gap may be much wider than r²SCAN's.", "r²SCAN+rVV10 can choose the wrong magnetic order, or give one to a crystal that really has none."], "caution": "Some of these results are doubtful; see the notes after them.", "structure": {"cell": {"a": 4.275, "c": 74.897}, "sites": [["Ca", "3a", 0, 0, 0], ["Ca", "6c", 0, 0, 0.0826], ["Eu", "3b", 0, 0, 0.5], ["Br", "6c", 0, 0, 0.1891], ["Br", "6c", 0, 0, 0.2712], ["Br", "6c", 0, 0, 0.3538], ["Br", "6c", 0, 0, 0.4364]], "relaxed_in": "r²SCAN+rVV10", "starting_structure": "a calculated one, made by putting other elements into a structure from the Materials Project or the Crystallography Open Database and relaxing it with the learned potential PET-OMat"}, "values": {"electron_mass_mₑ": 0.84, "electron_masses_by_direction_mₑ": {"in the ab plane": 0.56, "along c": "over 50"}, "electron_density_of_states_mass_mₑ": 1.4, "effective_density_of_conduction_states_at_300_K_per_cm3": 4.2e+19, "conduction_bottom_at": "zone-boundary point k = (0, 0.5, 1)", "distance_to_the_next_conduction_band_of_its_spin_eV": 0.53, "distance_to_the_conduction_bottom_of_the_other_spin_eV": 0.53, "hole_mass_mₑ": 15, "hole_masses_by_direction_mₑ": {"in the ab plane": 10, "along c": "over 50"}, "hole_density_of_states_mass_mₑ": 7.1, "effective_density_of_valence_states_at_300_K_per_cm3": 4.8e+20, "valence_top_at": "zone-boundary point k = (0, 0, 1.5)", "distance_to_the_next_valence_band_of_its_spin_eV": 0.0, "distance_to_the_valence_top_of_the_other_spin_eV": "over 3"}, "ground_state": {"method": "r²SCAN+rVV10", "program": "dft", "energy_above_hull_meV_per_atom": 21, "magnetic_order": "ferromagnetic", "kind_of_order_is_decided_in_this_method": false}, "notes_on_the_results": {"notes": ["Electrons, whose edge lies at the zone-boundary point k = (0, 0.5, 1): 0.56 mₑ in the ab plane and over 55000 along c, with a harmonic mean of 0.84. Their density-of-states mass, that of one band with both spins which would hold as many carriers as all their valleys do, is 1.41 mₑ. At the edge's own wavevector, the next band of its spin lies 0.57 eV higher. Among the states within 0.1 eV of the edge, that vertical distance falls to about 0.53 eV. The other spin's edge lies about 0.53 eV higher.", "Holes, whose edge lies at the zone-boundary point k = (0, 0, 1.5): 10.2 mₑ in the ab plane and over 5800 along c, with a harmonic mean of 15.4. Their density-of-states mass, that of one band with both spins which would hold as many carriers as all their valleys do, is 7.13 mₑ. Two bands of one spin meet at the edge, to within 5 meV. The other spin's edge lies about 3.45 eV lower.", "The gap of these bands, 0.98 eV, is well under HSE06's, 3.04, so their edges may be other states than the real ones, or have other shapes.", "The remaining notes are on the crystal's structure and ground state.", "The magnetic order is undecided, since the lowest states are too close to rank with confidence."]}, "run_times": {"this_property": ["r²SCAN+rVV10 single point with band energies, 6 runs (12 atoms, 200 k-points, spin-polarised): from 14 s (bands at 2 k-points) to 35 s (bands at 85 k-points) on 16 vCPUs, summing to 2.5 min.", "BoltzTraP2, band interpolation and Boltzmann transport (12 atoms, 8 bands, 162 irreducible k-points): 5 s on 4 vCPUs (Intel Xeon).", "Together these used 41 vCPU-minutes."]}}